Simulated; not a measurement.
{"material": "amorphous Ga₀.₉Sn₀.₁O₁.₅₅ on GaN", "family": "amorphous insulators on GaN and silicon carbide", "design": {"channel": "GaN", "host": "Ga", "guest": "Sn", "share": 0.1, "nitrogen": 0}, "what": "one periodic stack of amorphous Ga₀.₉Sn₀.₁O₁.₅₅ and GaN(0001), with two interfaces", "formula": "Ga166Sn5H18N120O88", "method": "Quenched from the melt with the learned potential PET-MAD, and partly relaxed in r²SCAN with the channel's inner planes held. The barriers use this stack's line-up, HSE06 edges for the channel, and dielectric-dependent PBE0 edges for the vibrating glass. The channel is two mirrored halves, whose backs are capped with hydrogen and face each other across a gap.", "check_against_measurements": {"summary": "Barriers for holes were compared with 18 photoemission values from three groups, mostly of simple oxides on GaN. A change of insulator within one group's values was 0.63 eV off, against 1.03 eV for predicting no change, but among the metal oxides alone it was hardly better than predicting no change. Barriers for electrons failed the same check (1.6 eV off, no better than no change), and oxynitrides, the interface's own dipole and the other properties are unchecked.", "properties": {"barrier for holes": {"bar": "missed, with an error in a change of 0.63 eV, where 0.5 was allowed and predicting no change gives 1.03", "least_change_taken_as_resolved": "0.65 eV"}}, "failed": {"barrier for electrons": "an error in a change of 1.63 eV, against a bar of 0.50 and 1.60 for predicting no change"}}, "known_limit": "Against 12 measured cases on GaN and SiC, ten of this method's conduction edges were within about 0.8 eV, as often high as low. MgO's was about 3 eV too low, and that of an oxide of Al and Ti 1.5 eV too high. So a change in the barrier for electrons between insulators was no better than predicting none.", "caveats": ["By our own rule, a cell is partly crystallised if its cations' strongest Bragg peak is over half a perfect crystal's. Glassy ones have 0.15 to 0.4 of it, and some lie between.", "The hybrid's gaps of these glasses can miss those of real films by about 2 eV either way. Silica's is 9.9 eV against a measured 8.9 (Afanas'ev and Stesmans, 2000), and MgO's barriers on GaN are 2.3 eV for holes and 0.1 for electrons, against a measured 1.2 and 2.8 (Supardan and colleagues, 2019)."], "against_photoemission": "This very pair wasn't compared. In the check's Ga₂O₃ on GaN, the insulator's conduction edge over the channel's valence edge is 0.38 eV below one group's measured value, and the barrier for holes is within 0.1 eV of one group's measured value. This design may miss by another amount.", "quench_ps": 14.7, "partly_crystallised": false, "strongest_bragg_peak_of_the_cations": 0.224, "barriers_ev": {"electrons": 0.402, "holes": 0.782}, "r2scan_gap_at_one_k_point_ev": 2.09, "largest_force_left_ev_angstrom": 0.109, "structure_from_learned_potential": {"lattice_angstrom": [[9.567, 5.524, 0.0], [-9.567, 5.524, 0.0], [0.0, 0.0, 47.386]], "sites_fractional": [["Ga", 0.9985, 0.497, 0.592], ["Ga", 0.1676, 0.8316, 0.5945], ["Ga", 0.0025, 0.0041, 0.5936], ["Ga", 0.1684, 0.3354, 0.5909], ["Ga", 0.3353, 0.664, 0.5918], ["Ga", 0.3379, 0.1689, 0.5903], ["Ga", 0.5021, 0.4978, 0.5935], ["Ga", 0.6686, 0.8266, 0.5926], ["Ga", 0.504, 0.9953, 0.5928], ["Ga", 0.6669, 0.3316, 0.5904], ["Ga", 0.8352, 0.6622, 0.5916], ["Ga", 0.8344, 0.1693, 0.5884], ["N", 0.1679, 0.6669, 0.5795], ["N", 0.3364, 0.9972, 0.5797], ["N", 0.1674, 0.1665, 0.5784], ["N", 0.3375, 0.499, 0.5785], ["N", 0.5034, 0.8303, 0.5787], ["N", 0.5021, 0.3346, 0.5776], ["N", 0.6684, 0.6628, 0.5784], ["N", 0.8336, 0.9969, 0.5796], ["N", 0.6635, 0.1627, 0.5775], ["N", 0.8345, 0.4973, 0.5776], ["N", 0.0018, 0.8355, 0.5802], ["N", 0.0029, 0.3355, 0.5767], ["Ga", 0.1668, 0.6671, 0.538], ["Ga", 0.3337, 0.9989, 0.538], ["Ga", 0.1662, 0.1664, 0.5373], ["Ga", 0.3345, 0.5, 0.5375], ["Ga", 0.5006, 0.833, 0.5375], ["Ga", 0.5003, 0.3343, 0.537], ["Ga", 0.6665, 0.6657, 0.5375], ["Ga", 0.8335, 0.9986, 0.5376], ["Ga", 0.6654, 0.1658, 0.5368], ["Ga", 0.8338, 0.4997, 0.5369], ["Ga", 0.0007, 0.834, 0.5382], ["Ga", 0.001, 0.3346, 0.5364], ["N", 0.0, 0.5, 0.5238], ["N", 0.1667, 0.8333, 0.5238], ["N", 0.0, 0.0, 0.5238], ["N", 0.1667, 0.3333, 0.5238], ["N", 0.3333, 0.6667, 0.5238], ["N", 0.3333, 0.1667, 0.5238], ["N", 0.5, 0.5, 0.5238], ["N", 0.6667, 0.8333, 0.5238], ["N", 0.5, 0.0, 0.5238], ["N", 0.6667, 0.3333, 0.5238], ["N", 0.8333, 0.6667, 0.5238], ["N", 0.8333, 0.1667, 0.5238], ["Ga", 0.0, 0.5, 0.4825], ["Ga", 0.1667, 0.8333, 0.4825], ["Ga", 0.0, 0.0, 0.4825], ["Ga", 0.1667, 0.3333, 0.4825], ["Ga", 0.3333, 0.6667, 0.4825], ["Ga", 0.3333, 0.1667, 0.4825], ["Ga", 0.5, 0.5, 0.4825], ["Ga", 0.6667, 0.8333, 0.4825], ["Ga", 0.5, 0.0, 0.4825], ["Ga", 0.6667, 0.3333, 0.4825], ["Ga", 0.8333, 0.6667, 0.4825], ["Ga", 0.8333, 0.1667, 0.4825], ["N", 0.1667, 0.6667, 0.469], ["N", 0.3333, 1.0, 0.469], ["N", 0.1667, 0.1667, 0.469], ["N", 0.3333, 0.5, 0.469], ["N", 0.5, 0.8333, 0.469], ["N", 0.5, 0.3333, 0.469], ["N", 0.6667, 0.6667, 0.469], ["N", 0.8333, 1.0, 0.469], ["N", 0.6667, 0.1667, 0.469], ["N", 0.8333, 0.5, 0.469], ["N", 0.0, 0.8333, 0.469], ["N", 1.0, 0.3333, 0.469], ["Ga", 0.1667, 0.6667, 0.4277], ["Ga", 0.3333, 1.0, 0.4277], ["Ga", 0.1667, 0.1667, 0.4277], ["Ga", 0.3333, 0.5, 0.4277], ["Ga", 0.5, 0.8333, 0.4277], ["Ga", 0.5, 0.3333, 0.4277], ["Ga", 0.6667, 0.6667, 0.4277], ["Ga", 0.8333, 1.0, 0.4277], ["Ga", 0.6667, 0.1667, 0.4277], ["Ga", 0.8333, 0.5, 0.4277], ["Ga", 0.0, 0.8333, 0.4277], ["Ga", 1.0, 0.3333, 0.4277], ["N", 0.0, 0.5, 0.4142], ["N", 0.1667, 0.8333, 0.4142], ["N", 0.0, 0.0, 0.4142], ["N", 0.1667, 0.3333, 0.4142], ["N", 0.3333, 0.6667, 0.4142], ["N", 0.3333, 0.1667, 0.4142], ["N", 0.5, 0.5, 0.4142], ["N", 0.6667, 0.8333, 0.4142], ["N", 0.5, 0.0, 0.4142], ["N", 0.6667, 0.3333, 0.4142], ["N", 0.8333, 0.6667, 0.4142], ["N", 0.8333, 0.1667, 0.4142], ["Ga", 0.0, 0.5, 0.3729], ["Ga", 0.1667, 0.8333, 0.3729], ["Ga", 0.0, 0.0, 0.3729], ["Ga", 0.1667, 0.3333, 0.3729], ["Ga", 0.3333, 0.6667, 0.3729], ["Ga", 0.3333, 0.1667, 0.3729], ["Ga", 0.5, 0.5, 0.3729], ["Ga", 0.6667, 0.8333, 0.3729], ["Ga", 0.5, 0.0, 0.3729], ["Ga", 0.6667, 0.3333, 0.3729], ["Ga", 0.8333, 0.6667, 0.3729], ["Ga", 0.8333, 0.1667, 0.3729], ["N", 0.1667, 0.6667, 0.3594], ["N", 0.3333, 1.0, 0.3594], ["N", 0.1667, 0.1667, 0.3594], ["N", 0.3333, 0.5, 0.3594], ["N", 0.5, 0.8333, 0.3594], ["N", 0.5, 0.3333, 0.3594], ["N", 0.6667, 0.6667, 0.3594], ["N", 0.8333, 1.0, 0.3594], ["N", 0.6667, 0.1667, 0.3594], ["N", 0.8333, 0.5, 0.3594], ["N", 0.0, 0.8333, 0.3594], ["N", 1.0, 0.3333, 0.3594], ["H", 0.3333, 1.0, 0.3378], ["H", 0.1667, 0.1667, 0.3378], ["H", 0.3333, 0.5, 0.3378], ["H", 0.5, 0.8333, 0.3378], ["H", 0.6667, 0.6667, 0.3378], ["H", 0.6667, 0.1667, 0.3378], ["H", 0.8333, 0.5, 0.3378], ["H", 0.0, 0.8333, 0.3378], ["H", 1.0, 0.3333, 0.3378], ["Ga", 0.9923, 0.4949, 0.0017], ["Ga", 0.1627, 0.8276, 0.0016], ["Ga", 0.0026, 0.9991, 0.9971], ["Ga", 0.152, 0.3205, 0.9971], ["Ga", 0.3289, 0.6593, 0.002], ["Ga", 0.3286, 0.162, 0.9982], ["Ga", 0.4926, 0.4938, 0.0015], ["Ga", 0.6624, 0.8282, 0.999], ["Ga", 0.4965, 0.9975, 0.0069], ["Ga", 0.6616, 0.3318, 0.0022], ["Ga", 0.828, 0.664, 0.0011], ["Ga", 0.8336, 0.1698, 0.9964], ["N", 0.1632, 0.6617, 0.0142], ["N", 0.3293, 0.9956, 0.0145], ["N", 0.1636, 0.1614, 0.013], ["N", 0.3224, 0.489, 0.0131], ["N", 0.4974, 0.8298, 0.0137], ["N", 0.4922, 0.3268, 0.0139], ["N", 0.6596, 0.6633, 0.0146], ["N", 0.8323, 0.9992, 0.0102], ["N", 0.6649, 0.1638, 0.0135], ["N", 0.8292, 0.4989, 0.015], ["N", 0.9971, 0.831, 0.0136], ["N", 0.9937, 0.33, 0.014], ["Ga", 0.1659, 0.6659, 0.0552], ["Ga", 0.3316, 0.0002, 0.0556], ["Ga", 0.1661, 0.1661, 0.0539], ["Ga", 0.3309, 0.4968, 0.0545], ["Ga", 0.5004, 0.8316, 0.0556], ["Ga", 0.4983, 0.3321, 0.0548], ["Ga", 0.6659, 0.6663, 0.0551], ["Ga", 0.8343, 0.0007, 0.053], ["Ga", 0.6691, 0.168, 0.0553], ["Ga", 0.8335, 0.5007, 0.0554], ["Ga", 0.9993, 0.8337, 0.0546], ["Ga", 0.9999, 0.3325, 0.0545], ["N", 0.0, 0.5, 0.0683], ["N", 0.1667, 0.8333, 0.0683], ["N", 0.0, 0.0, 0.0683], ["N", 0.1667, 0.3333, 0.0683], ["N", 0.3333, 0.6667, 0.0683], ["N", 0.3333, 0.1667, 0.0683], ["N", 0.5, 0.5, 0.0683], ["N", 0.6667, 0.8333, 0.0683], ["N", 0.5, 0.0, 0.0683], ["N", 0.6667, 0.3333, 0.0683], ["N", 0.8333, 0.6667, 0.0683], ["N", 0.8333, 0.1667, 0.0683], ["Ga", 0.0, 0.5, 0.1096], ["Ga", 0.1667, 0.8333, 0.1096], ["Ga", 0.0, 0.0, 0.1096], ["Ga", 0.1667, 0.3333, 0.1096], ["Ga", 0.3333, 0.6667, 0.1096], ["Ga", 0.3333, 0.1667, 0.1096], ["Ga", 0.5, 0.5, 0.1096], ["Ga", 0.6667, 0.8333, 0.1096], ["Ga", 0.5, 0.0, 0.1096], ["Ga", 0.6667, 0.3333, 0.1096], ["Ga", 0.8333, 0.6667, 0.1096], ["Ga", 0.8333, 0.1667, 0.1096], ["N", 0.1667, 0.6667, 0.1231], ["N", 0.3333, 1.0, 0.1231], ["N", 0.1667, 0.1667, 0.1231], ["N", 0.3333, 0.5, 0.1231], ["N", 0.5, 0.8333, 0.1231], ["N", 0.5, 0.3333, 0.1231], ["N", 0.6667, 0.6667, 0.1231], ["N", 0.8333, 1.0, 0.1231], ["N", 0.6667, 0.1667, 0.1231], ["N", 0.8333, 0.5, 0.1231], ["N", 0.0, 0.8333, 0.1231], ["N", 1.0, 0.3333, 0.1231], ["Ga", 0.1667, 0.6667, 0.1644], ["Ga", 0.3333, 1.0, 0.1644], ["Ga", 0.1667, 0.1667, 0.1644], ["Ga", 0.3333, 0.5, 0.1644], ["Ga", 0.5, 0.8333, 0.1644], ["Ga", 0.5, 0.3333, 0.1644], ["Ga", 0.6667, 0.6667, 0.1644], ["Ga", 0.8333, 1.0, 0.1644], ["Ga", 0.6667, 0.1667, 0.1644], ["Ga", 0.8333, 0.5, 0.1644], ["Ga", 0.0, 0.8333, 0.1644], ["Ga", 1.0, 0.3333, 0.1644], ["N", 0.0, 0.5, 0.1779], ["N", 0.1667, 0.8333, 0.1779], ["N", 0.0, 0.0, 0.1779], ["N", 0.1667, 0.3333, 0.1779], ["N", 0.3333, 0.6667, 0.1779], ["N", 0.3333, 0.1667, 0.1779], ["N", 0.5, 0.5, 0.1779], ["N", 0.6667, 0.8333, 0.1779], ["N", 0.5, 0.0, 0.1779], ["N", 0.6667, 0.3333, 0.1779], ["N", 0.8333, 0.6667, 0.1779], ["N", 0.8333, 0.1667, 0.1779], ["Ga", 0.0, 0.5, 0.2192], ["Ga", 0.1667, 0.8333, 0.2192], ["Ga", 0.0, 0.0, 0.2192], ["Ga", 0.1667, 0.3333, 0.2192], ["Ga", 0.3333, 0.6667, 0.2192], ["Ga", 0.3333, 0.1667, 0.2192], ["Ga", 0.5, 0.5, 0.2192], ["Ga", 0.6667, 0.8333, 0.2192], ["Ga", 0.5, 0.0, 0.2192], ["Ga", 0.6667, 0.3333, 0.2192], ["Ga", 0.8333, 0.6667, 0.2192], ["Ga", 0.8333, 0.1667, 0.2192], ["N", 0.1667, 0.6667, 0.2327], ["N", 0.3333, 1.0, 0.2327], ["N", 0.1667, 0.1667, 0.2327], ["N", 0.3333, 0.5, 0.2327], ["N", 0.5, 0.8333, 0.2327], ["N", 0.5, 0.3333, 0.2327], ["N", 0.6667, 0.6667, 0.2327], ["N", 0.8333, 1.0, 0.2327], ["N", 0.6667, 0.1667, 0.2327], ["N", 0.8333, 0.5, 0.2327], ["N", 0.0, 0.8333, 0.2327], ["N", 1.0, 0.3333, 0.2327], ["H", 0.3333, 1.0, 0.2543], ["H", 0.1667, 0.1667, 0.2543], ["H", 0.3333, 0.5, 0.2543], ["H", 0.5, 0.8333, 0.2543], ["H", 0.6667, 0.6667, 0.2543], ["H", 0.6667, 0.1667, 0.2543], ["H", 0.8333, 0.5, 0.2543], ["H", 0.0, 0.8333, 0.2543], ["H", 1.0, 0.3333, 0.2543], ["O", 0.7329, 0.4519, 0.9175], ["Sn", 0.8676, 0.3384, 0.87], ["Ga", 0.2866, 0.7328, 0.784], ["Ga", 0.8558, 0.5122, 0.6548], ["O", 0.8457, 0.1378, 0.8704], ["Ga", 0.4982, 0.171, 0.7567], ["Ga", 0.6916, 0.6151, 0.8275], ["O", 0.1402, 0.8075, 0.8581], ["O", 0.7577, 0.1607, 0.8146], ["Ga", 0.1614, 0.79, 0.673], ["Ga", 0.7568, 0.9203, 0.6899], ["Ga", 0.9187, 0.1519, 0.7997], ["O", 0.5192, 0.5222, 0.7192], ["Ga", 0.196, 0.8814, 0.7416], ["O", 0.5479, 0.0347, 0.7654], ["Ga", 0.5169, 0.3767, 0.7938], ["Ga", 0.5189, 0.5937, 0.8836], ["O", 0.1916, 0.6367, 0.6728], ["O", 0.3269, 0.6544, 0.9628], ["O", 0.203, 0.8357, 0.7779], ["O", 0.6942, 0.6223, 0.8662], ["O", 0.1481, 0.3463, 0.6291], ["O", 0.5985, 0.799, 0.8755], ["O", 0.1697, 0.8614, 0.6332], ["O", 0.949, 0.3103, 0.7791], ["O", 0.9286, 0.7547, 0.91], ["Ga", 0.7066, 0.976, 0.8917], ["Sn", 0.6811, 0.1677, 0.6527], ["O", 0.288, 0.4091, 0.7953], ["O", 0.3205, 0.5504, 0.7051], ["Ga", 0.7937, 0.5939, 0.8921], ["Ga", 0.6438, 0.4967, 0.9454], ["O", 0.6317, 0.562, 0.7834], ["O", 0.4641, 0.79, 0.7977], ["O", 0.0281, 0.0465, 0.6341], ["O", 0.6532, 0.7866, 0.632], ["O", 0.1004, 0.4531, 0.8645], ["Ga", 0.8025, 0.3334, 0.7971], ["Ga", 0.6432, 0.4583, 0.7127], ["O", 0.1703, 0.6127, 0.8146], ["O", 0.0378, 0.1022, 0.7782], ["O", 0.9689, 0.6727, 0.6784], ["O", 0.7822, 0.7708, 0.6827], ["O", 0.5425, 0.9781, 0.6321], ["O", 0.5528, 0.4186, 0.8308], ["O", 0.2017, 0.2723, 0.7341], ["Ga", 0.1909, 0.4795, 0.8989], ["O", 0.1057, 0.2799, 0.9028], ["O", 0.2159, 0.9845, 0.6807], ["O", 0.8238, 0.6358, 0.63], ["O", 0.5184, 0.9523, 0.8383], ["O", 0.8039, 0.0792, 0.6709], ["Ga", 0.3872, 0.1387, 0.699], ["O", 0.0301, 0.8804, 0.7299], ["O", 0.9328, 0.5666, 0.8745], ["O", 0.6315, 0.3004, 0.7839], ["O", 0.3198, 0.1253, 0.9611], ["Ga", 0.9463, 0.9607, 0.7517], ["Ga", 0.9016, 0.291, 0.7017], ["O", 0.4576, 0.4028, 0.8885], ["O", 0.2045, 0.93, 0.9077], ["O", 0.9982, 0.5081, 0.6309], ["O", 0.7494, 0.9828, 0.7813], ["O", 0.3727, 0.2257, 0.7775], ["O", 0.8122, 0.3443, 0.6745], ["O", 0.4883, 0.4937, 0.9623], ["Ga", 0.962, 0.2056, 0.9327], ["O", 0.0707, 0.0373, 0.8656], ["O", 0.054, 0.2443, 0.8304], ["O", 0.5466, 0.2802, 0.7239], ["O", 0.8192, 0.2031, 0.9588], ["Sn", 0.8227, 0.8219, 0.937], ["Ga", 0.2212, 0.2557, 0.7714], ["Ga", 0.4797, 0.6428, 0.9434], ["Ga", 0.0281, 0.473, 0.7596], ["O", 0.8342, 0.9817, 0.7253], ["O", 0.67, 0.3562, 0.9644], ["Ga", 0.5012, 0.7996, 0.6471], ["Sn", 0.2074, 0.4545, 0.8281], ["Ga", 0.5135, 0.3184, 0.8643], ["O", 0.5565, 0.8119, 0.6853], ["O", 0.0073, 0.9517, 0.9584], ["O", 0.3415, 0.0532, 0.7336], ["O", 0.7987, 0.6592, 0.963], ["Ga", 0.5006, 0.6793, 0.7156], ["O", 0.829, 0.7965, 0.7696], ["O", 0.8434, 0.0009, 0.919], ["O", 0.0505, 0.3211, 0.677], ["O", 0.5117, 0.163, 0.6701], ["O", 0.3644, 0.2848, 0.6825], ["O", 0.6425, 0.6503, 0.9198], ["O", 0.3432, 0.6596, 0.6305], ["Ga", 0.0847, 0.7387, 0.8955], ["O", 0.9923, 0.5079, 0.9626], ["O", 0.0087, 0.457, 0.7212], ["Ga", 0.8203, 0.6241, 0.7716], ["Ga", 0.3298, 0.3854, 0.7096], ["O", 0.3864, 0.5853, 0.8497], ["Ga", 0.1416, 0.488, 0.6498], ["O", 0.1539, 0.6304, 0.9119], ["Ga", 0.1832, 0.9753, 0.944], ["O", 0.1761, 0.8164, 0.9626], ["O", 0.657, 0.317, 0.6291], ["Ga", 0.6945, 0.0178, 0.7448], ["O", 0.2099, 0.7791, 0.7129], ["Ga", 0.1886, 0.0349, 0.6457], ["Ga", 0.5127, 0.7733, 0.8391], ["O", 0.8727, 0.6702, 0.8152], ["Ga", 0.5017, 0.3228, 0.6515], ["O", 0.6582, 0.2696, 0.8663], ["Ga", 0.6844, 0.6444, 0.6503], ["O", 0.0869, 0.2509, 0.9623], ["O", 0.7563, 0.1763, 0.7243], ["O", 0.6718, 0.4865, 0.6734], ["O", 0.2153, 0.5999, 0.7555], ["O", 0.5203, 0.4889, 0.6326], ["Ga", 0.5326, 0.0719, 0.8675], ["O", 0.8448, 0.199, 0.6262], ["O", 0.3913, 0.1188, 0.8619], ["Ga", 0.5954, 0.0011, 0.8013], ["O", 0.802, 0.5916, 0.7307], ["Sn", 0.014, 0.6353, 0.833], ["Ga", 0.9834, 0.1873, 0.648], ["Ga", 0.8182, 0.3672, 0.9424], ["Ga", 0.2063, 0.0001, 0.8707], ["Ga", 0.0319, 0.1739, 0.8685], ["O", 0.892, 0.4226, 0.8307], ["O", 0.5764, 0.0229, 0.9001], ["O", 0.6532, 0.7562, 0.8193], ["Ga", 0.6513, 0.7721, 0.7799], ["O", 0.376, 0.5802, 0.9101], ["O", 0.6413, 0.8063, 0.9601], ["O", 0.9093, 0.5213, 0.7776], ["O", 0.3409, 0.1839, 0.629], ["Ga", 0.9019, 0.7378, 0.7061], ["Ga", 0.1653, 0.652, 0.9498], ["O", 0.9026, 0.3312, 0.9122], ["O", 0.5764, 0.7982, 0.7451], ["Ga", 0.1886, 0.6022, 0.7128]]}, "structure_after_r2scan": {"lattice_angstrom": [[9.567, 5.524, 0.0], [-9.567, 5.524, 0.0], [0.0, 0.0, 47.386]], "sites_fractional": [["Ga", 0.0013, 0.5003, 0.5922], ["Ga", 0.1701, 0.8359, 0.5947], ["Ga", 0.0048, 0.0084, 0.5938], ["Ga", 0.1713, 0.3391, 0.5908], ["Ga", 0.3377, 0.667, 0.5918], ["Ga", 0.3408, 0.1729, 0.5903], ["Ga", 0.505, 0.5016, 0.5933], ["Ga", 0.6705, 0.8297, 0.5926], ["Ga", 0.5066, 0.999, 0.593], ["Ga", 0.669, 0.3348, 0.5901], ["Ga", 0.838, 0.6658, 0.5916], ["Ga", 0.8366, 0.1728, 0.5886], ["N", 0.1706, 0.6707, 0.5796], ["N", 0.3391, 0.0009, 0.5798], ["N", 0.1699, 0.1699, 0.5784], ["N", 0.3406, 0.5027, 0.5784], ["N", 0.5054, 0.8335, 0.5789], ["N", 0.5046, 0.3382, 0.5775], ["N", 0.6714, 0.6665, 0.5784], ["N", 0.8356, 0.0004, 0.5797], ["N", 0.6657, 0.1656, 0.5775], ["N", 0.8373, 0.5005, 0.5777], ["N", 0.0043, 0.8395, 0.5802], ["N", 0.0051, 0.3387, 0.5766], ["Ga", 0.1671, 0.6676, 0.5381], ["Ga", 0.3341, 0.9994, 0.5381], ["Ga", 0.1665, 0.1669, 0.5373], ["Ga", 0.3348, 0.5003, 0.5374], ["Ga", 0.5008, 0.8335, 0.5376], ["Ga", 0.5005, 0.3346, 0.5369], ["Ga", 0.6668, 0.6661, 0.5375], ["Ga", 0.8337, 0.9991, 0.5377], ["Ga", 0.6655, 0.1661, 0.5368], ["Ga", 0.8342, 0.5001, 0.537], ["Ga", 0.001, 0.8346, 0.5383], ["Ga", 0.0012, 0.3351, 0.5365], ["N", 0.0, 0.5, 0.5238], ["N", 0.1667, 0.8333, 0.5238], ["N", 0.0, 0.0, 0.5238], ["N", 0.1667, 0.3333, 0.5238], ["N", 0.3333, 0.6667, 0.5238], ["N", 0.3333, 0.1667, 0.5238], ["N", 0.5, 0.5, 0.5238], ["N", 0.6667, 0.8333, 0.5238], ["N", 0.5, 0.0, 0.5238], ["N", 0.6667, 0.3333, 0.5238], ["N", 0.8333, 0.6667, 0.5238], ["N", 0.8333, 0.1667, 0.5238], ["Ga", 0.0, 0.5, 0.4825], ["Ga", 0.1667, 0.8333, 0.4825], ["Ga", 0.0, 0.0, 0.4825], ["Ga", 0.1667, 0.3333, 0.4825], ["Ga", 0.3333, 0.6667, 0.4825], ["Ga", 0.3333, 0.1667, 0.4825], ["Ga", 0.5, 0.5, 0.4825], ["Ga", 0.6667, 0.8333, 0.4825], ["Ga", 0.5, 0.0, 0.4825], ["Ga", 0.6667, 0.3333, 0.4825], ["Ga", 0.8333, 0.6667, 0.4825], ["Ga", 0.8333, 0.1667, 0.4825], ["N", 0.1667, 0.6667, 0.469], ["N", 0.3333, 1.0, 0.469], ["N", 0.1667, 0.1667, 0.469], ["N", 0.3333, 0.5, 0.469], ["N", 0.5, 0.8333, 0.469], ["N", 0.5, 0.3333, 0.469], ["N", 0.6667, 0.6667, 0.469], ["N", 0.8333, 1.0, 0.469], ["N", 0.6667, 0.1667, 0.469], ["N", 0.8333, 0.5, 0.469], ["N", 0.0, 0.8333, 0.469], ["N", 1.0, 0.3333, 0.469], ["Ga", 0.1667, 0.6667, 0.4277], ["Ga", 0.3333, 1.0, 0.4277], ["Ga", 0.1667, 0.1667, 0.4277], ["Ga", 0.3333, 0.5, 0.4277], ["Ga", 0.5, 0.8333, 0.4277], ["Ga", 0.5, 0.3333, 0.4277], ["Ga", 0.6667, 0.6667, 0.4277], ["Ga", 0.8333, 1.0, 0.4277], ["Ga", 0.6667, 0.1667, 0.4277], ["Ga", 0.8333, 0.5, 0.4277], ["Ga", 0.0, 0.8333, 0.4277], ["Ga", 1.0, 0.3333, 0.4277], ["N", 0.0, 0.5, 0.4142], ["N", 0.1667, 0.8333, 0.4142], ["N", 0.0, 0.0, 0.4142], ["N", 0.1667, 0.3333, 0.4142], ["N", 0.3333, 0.6667, 0.4142], ["N", 0.3333, 0.1667, 0.4142], ["N", 0.5, 0.5, 0.4142], ["N", 0.6667, 0.8333, 0.4142], ["N", 0.5, 0.0, 0.4142], ["N", 0.6667, 0.3333, 0.4142], ["N", 0.8333, 0.6667, 0.4142], ["N", 0.8333, 0.1667, 0.4142], ["Ga", 0.0, 0.5, 0.3729], ["Ga", 0.1667, 0.8333, 0.3729], ["Ga", 0.0, 0.0, 0.3729], ["Ga", 0.1667, 0.3333, 0.3729], ["Ga", 0.3333, 0.6667, 0.3729], ["Ga", 0.3333, 0.1667, 0.3729], ["Ga", 0.5, 0.5, 0.3729], ["Ga", 0.6667, 0.8333, 0.3729], ["Ga", 0.5, 0.0, 0.3729], ["Ga", 0.6667, 0.3333, 0.3729], ["Ga", 0.8333, 0.6667, 0.3729], ["Ga", 0.8333, 0.1667, 0.3729], ["N", 0.1667, 0.6667, 0.3594], ["N", 0.3333, 1.0, 0.3594], ["N", 0.1667, 0.1667, 0.3594], ["N", 0.3333, 0.5, 0.3594], ["N", 0.5, 0.8333, 0.3594], ["N", 0.5, 0.3333, 0.3594], ["N", 0.6667, 0.6667, 0.3594], ["N", 0.8333, 1.0, 0.3594], ["N", 0.6667, 0.1667, 0.3594], ["N", 0.8333, 0.5, 0.3594], ["N", 0.0, 0.8333, 0.3594], ["N", 1.0, 0.3333, 0.3594], ["H", 0.3333, 1.0, 0.3378], ["H", 0.1667, 0.1667, 0.3378], ["H", 0.3333, 0.5, 0.3378], ["H", 0.5, 0.8333, 0.3378], ["H", 0.6667, 0.6667, 0.3378], ["H", 0.6667, 0.1667, 0.3378], ["H", 0.8333, 0.5, 0.3378], ["H", 0.0, 0.8333, 0.3378], ["H", 1.0, 0.3333, 0.3378], ["Ga", 0.9933, 0.4969, 0.0014], ["Ga", 0.1631, 0.8298, 0.0016], ["Ga", 0.0023, 0.0001, 0.9976], ["Ga", 0.1532, 0.323, 0.9968], ["Ga", 0.3293, 0.6613, 0.0018], ["Ga", 0.329, 0.1645, 0.9984], ["Ga", 0.4931, 0.4961, 0.0012], ["Ga", 0.6631, 0.8305, 0.9991], ["Ga", 0.4966, 0.999, 0.0065], ["Ga", 0.662, 0.334, 0.0017], ["Ga", 0.8284, 0.6659, 0.0009], ["Ga", 0.8337, 0.1723, 0.9963], ["N", 0.1638, 0.6637, 0.0142], ["N", 0.3298, 0.9976, 0.0144], ["N", 0.1633, 0.1635, 0.013], ["N", 0.3234, 0.4913, 0.0131], ["N", 0.4977, 0.8314, 0.0137], ["N", 0.4932, 0.3295, 0.0138], ["N", 0.6604, 0.6652, 0.0145], ["N", 0.8328, 0.0018, 0.0103], ["N", 0.665, 0.166, 0.0132], ["N", 0.8299, 0.5007, 0.0147], ["N", 0.9973, 0.8322, 0.0136], ["N", 0.9946, 0.3318, 0.0138], ["Ga", 0.1658, 0.666, 0.0552], ["Ga", 0.3316, 0.0004, 0.0556], ["Ga", 0.1659, 0.1664, 0.0539], ["Ga", 0.331, 0.497, 0.0544], ["Ga", 0.5003, 0.8319, 0.0555], ["Ga", 0.4984, 0.3325, 0.0547], ["Ga", 0.666, 0.6664, 0.055], ["Ga", 0.8344, 0.0011, 0.0531], ["Ga", 0.669, 0.1683, 0.0551], ["Ga", 0.8336, 0.501, 0.0553], ["Ga", 0.9991, 0.8337, 0.0546], ["Ga", 0.9999, 0.3328, 0.0543], ["N", 0.0, 0.5, 0.0683], ["N", 0.1667, 0.8333, 0.0683], ["N", 0.0, 0.0, 0.0683], ["N", 0.1667, 0.3333, 0.0683], ["N", 0.3333, 0.6667, 0.0683], ["N", 0.3333, 0.1667, 0.0683], ["N", 0.5, 0.5, 0.0683], ["N", 0.6667, 0.8333, 0.0683], ["N", 0.5, 0.0, 0.0683], ["N", 0.6667, 0.3333, 0.0683], ["N", 0.8333, 0.6667, 0.0683], ["N", 0.8333, 0.1667, 0.0683], ["Ga", 0.0, 0.5, 0.1096], ["Ga", 0.1667, 0.8333, 0.1096], ["Ga", 0.0, 0.0, 0.1096], ["Ga", 0.1667, 0.3333, 0.1096], ["Ga", 0.3333, 0.6667, 0.1096], ["Ga", 0.3333, 0.1667, 0.1096], ["Ga", 0.5, 0.5, 0.1096], ["Ga", 0.6667, 0.8333, 0.1096], ["Ga", 0.5, 0.0, 0.1096], ["Ga", 0.6667, 0.3333, 0.1096], ["Ga", 0.8333, 0.6667, 0.1096], ["Ga", 0.8333, 0.1667, 0.1096], ["N", 0.1667, 0.6667, 0.1231], ["N", 0.3333, 1.0, 0.1231], ["N", 0.1667, 0.1667, 0.1231], ["N", 0.3333, 0.5, 0.1231], ["N", 0.5, 0.8333, 0.1231], ["N", 0.5, 0.3333, 0.1231], ["N", 0.6667, 0.6667, 0.1231], ["N", 0.8333, 1.0, 0.1231], ["N", 0.6667, 0.1667, 0.1231], ["N", 0.8333, 0.5, 0.1231], ["N", 0.0, 0.8333, 0.1231], ["N", 1.0, 0.3333, 0.1231], ["Ga", 0.1667, 0.6667, 0.1644], ["Ga", 0.3333, 1.0, 0.1644], ["Ga", 0.1667, 0.1667, 0.1644], ["Ga", 0.3333, 0.5, 0.1644], ["Ga", 0.5, 0.8333, 0.1644], ["Ga", 0.5, 0.3333, 0.1644], ["Ga", 0.6667, 0.6667, 0.1644], ["Ga", 0.8333, 1.0, 0.1644], ["Ga", 0.6667, 0.1667, 0.1644], ["Ga", 0.8333, 0.5, 0.1644], ["Ga", 0.0, 0.8333, 0.1644], ["Ga", 1.0, 0.3333, 0.1644], ["N", 0.0, 0.5, 0.1779], ["N", 0.1667, 0.8333, 0.1779], ["N", 0.0, 0.0, 0.1779], ["N", 0.1667, 0.3333, 0.1779], ["N", 0.3333, 0.6667, 0.1779], ["N", 0.3333, 0.1667, 0.1779], ["N", 0.5, 0.5, 0.1779], ["N", 0.6667, 0.8333, 0.1779], ["N", 0.5, 0.0, 0.1779], ["N", 0.6667, 0.3333, 0.1779], ["N", 0.8333, 0.6667, 0.1779], ["N", 0.8333, 0.1667, 0.1779], ["Ga", 0.0, 0.5, 0.2192], ["Ga", 0.1667, 0.8333, 0.2192], ["Ga", 0.0, 0.0, 0.2192], ["Ga", 0.1667, 0.3333, 0.2192], ["Ga", 0.3333, 0.6667, 0.2192], ["Ga", 0.3333, 0.1667, 0.2192], ["Ga", 0.5, 0.5, 0.2192], ["Ga", 0.6667, 0.8333, 0.2192], ["Ga", 0.5, 0.0, 0.2192], ["Ga", 0.6667, 0.3333, 0.2192], ["Ga", 0.8333, 0.6667, 0.2192], ["Ga", 0.8333, 0.1667, 0.2192], ["N", 0.1667, 0.6667, 0.2327], ["N", 0.3333, 1.0, 0.2327], ["N", 0.1667, 0.1667, 0.2327], ["N", 0.3333, 0.5, 0.2327], ["N", 0.5, 0.8333, 0.2327], ["N", 0.5, 0.3333, 0.2327], ["N", 0.6667, 0.6667, 0.2327], ["N", 0.8333, 1.0, 0.2327], ["N", 0.6667, 0.1667, 0.2327], ["N", 0.8333, 0.5, 0.2327], ["N", 0.0, 0.8333, 0.2327], ["N", 1.0, 0.3333, 0.2327], ["H", 0.3333, 1.0, 0.2543], ["H", 0.1667, 0.1667, 0.2543], ["H", 0.3333, 0.5, 0.2543], ["H", 0.5, 0.8333, 0.2543], ["H", 0.6667, 0.6667, 0.2543], ["H", 0.6667, 0.1667, 0.2543], ["H", 0.8333, 0.5, 0.2543], ["H", 0.0, 0.8333, 0.2543], ["H", 1.0, 0.3333, 0.2543], ["O", 0.737, 0.4621, 0.9171], ["Sn", 0.8738, 0.3527, 0.8695], ["Ga", 0.2955, 0.7511, 0.7841], ["Ga", 0.868, 0.528, 0.6553], ["O", 0.8516, 0.151, 0.8696], ["Ga", 0.5075, 0.1902, 0.7565], ["Ga", 0.6996, 0.6345, 0.8275], ["O", 0.1463, 0.8217, 0.858], ["O", 0.7666, 0.1807, 0.814], ["Ga", 0.1702, 0.8065, 0.6731], ["Ga", 0.7635, 0.9333, 0.6896], ["Ga", 0.9275, 0.1709, 0.7991], ["O", 0.5278, 0.5377, 0.7194], ["Ga", 0.2048, 0.8987, 0.7415], ["O", 0.5582, 0.0549, 0.7653], ["Ga", 0.5272, 0.3975, 0.7932], ["Ga", 0.5233, 0.6091, 0.883], ["O", 0.2017, 0.6542, 0.6726], ["O", 0.3278, 0.6596, 0.9626], ["O", 0.2126, 0.8545, 0.7779], ["O", 0.7006, 0.64, 0.8661], ["O", 0.1522, 0.3573, 0.6287], ["O", 0.6033, 0.8147, 0.8755], ["O", 0.1745, 0.8731, 0.6331], ["O", 0.9607, 0.3313, 0.779], ["O", 0.9309, 0.766, 0.9098], ["Ga", 0.7132, 0.9912, 0.8915], ["Sn", 0.6873, 0.1786, 0.6529], ["O", 0.2957, 0.4277, 0.795], ["O", 0.3298, 0.5667, 0.7047], ["Ga", 0.7964, 0.6049, 0.8919], ["Ga", 0.6467, 0.5042, 0.945], ["O", 0.6417, 0.5837, 0.7832], ["O", 0.4724, 0.8099, 0.7978], ["O", 0.0332, 0.059, 0.634], ["O", 0.6556, 0.7922, 0.632], ["O", 0.1074, 0.4696, 0.8642], ["Ga", 0.8124, 0.3533, 0.7965], ["Ga", 0.6523, 0.4748, 0.7126], ["O", 0.1787, 0.6303, 0.8144], ["O", 0.047, 0.1219, 0.7776], ["O", 0.9779, 0.6876, 0.6788], ["O", 0.7904, 0.7849, 0.6822], ["O", 0.5474, 0.9854, 0.6322], ["O", 0.5618, 0.4364, 0.8303], ["O", 0.2101, 0.2887, 0.7337], ["Ga", 0.1952, 0.4921, 0.8986], ["O", 0.1098, 0.2926, 0.902], ["O", 0.2232, 1.0, 0.6806], ["O", 0.8297, 0.6441, 0.6301], ["O", 0.5295, 0.9719, 0.8385], ["O", 0.81, 0.0931, 0.671], ["Ga", 0.3953, 0.1539, 0.6991], ["O", 0.0394, 0.8977, 0.7296], ["O", 0.9374, 0.5809, 0.8743], ["O", 0.6436, 0.3242, 0.7828], ["O", 0.3208, 0.1311, 0.9612], ["Ga", 0.957, 0.9802, 0.7512], ["Ga", 0.9119, 0.3099, 0.7017], ["O", 0.4615, 0.4179, 0.8873], ["O", 0.2063, 0.9408, 0.9077], ["O", 0.0071, 0.521, 0.6311], ["O", 0.7587, 0.0017, 0.7812], ["O", 0.3826, 0.2466, 0.777], ["O", 0.8201, 0.3578, 0.6741], ["O", 0.4906, 0.5002, 0.962], ["Ga", 0.9681, 0.2169, 0.9324], ["O", 0.0782, 0.0519, 0.8648], ["O", 0.062, 0.2609, 0.8301], ["O", 0.5578, 0.2961, 0.7235], ["O", 0.8243, 0.2109, 0.9586], ["Sn", 0.8244, 0.8306, 0.9368], ["Ga", 0.23, 0.2747, 0.771], ["Ga", 0.4814, 0.6493, 0.9433], ["Ga", 0.039, 0.4937, 0.7593], ["O", 0.8412, 0.9953, 0.7248], ["O", 0.6718, 0.362, 0.9639], ["Ga", 0.5054, 0.8076, 0.6474], ["Sn", 0.2146, 0.4718, 0.8278], ["Ga", 0.5195, 0.334, 0.8636], ["O", 0.5632, 0.8256, 0.6854], ["O", 0.0079, 0.959, 0.9587], ["O", 0.3489, 0.0713, 0.7339], ["O", 0.8005, 0.6663, 0.9627], ["Ga", 0.5093, 0.6947, 0.716], ["O", 0.8418, 0.8177, 0.7699], ["O", 0.8482, 0.0118, 0.9188], ["O", 0.0594, 0.3372, 0.6769], ["O", 0.518, 0.1722, 0.6704], ["O", 0.3742, 0.3003, 0.6823], ["O", 0.6448, 0.6594, 0.9197], ["O", 0.3479, 0.6626, 0.6307], ["Ga", 0.0877, 0.7501, 0.8953], ["O", 0.9945, 0.5137, 0.9623], ["O", 0.0187, 0.4769, 0.7209], ["Ga", 0.8301, 0.6441, 0.7715], ["Ga", 0.3389, 0.4015, 0.7093], ["O", 0.3948, 0.6027, 0.8489], ["Ga", 0.1553, 0.5054, 0.6495], ["O", 0.1565, 0.6408, 0.9116], ["Ga", 0.1839, 0.9816, 0.9442], ["O", 0.1758, 0.8216, 0.9625], ["O", 0.6576, 0.3209, 0.6287], ["Ga", 0.7037, 0.035, 0.7446], ["O", 0.2213, 0.7975, 0.7129], ["Ga", 0.1931, 0.0467, 0.6457], ["Ga", 0.5207, 0.7918, 0.8388], ["O", 0.8803, 0.6878, 0.8154], ["Ga", 0.5086, 0.3328, 0.6513], ["O", 0.6651, 0.2862, 0.8657], ["Ga", 0.6902, 0.6534, 0.6502], ["O", 0.097, 0.267, 0.9611], ["O", 0.7697, 0.1953, 0.7248], ["O", 0.6796, 0.4989, 0.6734], ["O", 0.2268, 0.6198, 0.7552], ["O", 0.527, 0.4971, 0.6323], ["Ga", 0.5403, 0.0889, 0.8678], ["O", 0.8497, 0.2104, 0.626], ["O", 0.3973, 0.1332, 0.8622], ["Ga", 0.6046, 0.0202, 0.8011], ["O", 0.8096, 0.61, 0.7308], ["Sn", 0.021, 0.6513, 0.8326], ["Ga", 0.99, 0.2025, 0.648], ["Ga", 0.8202, 0.3739, 0.942], ["Ga", 0.2121, 0.013, 0.8707], ["Ga", 0.0372, 0.187, 0.8678], ["O", 0.9004, 0.4397, 0.8304], ["O", 0.5864, 0.0422, 0.9005], ["O", 0.663, 0.7766, 0.8193], ["Ga", 0.6636, 0.7919, 0.7798], ["O", 0.3799, 0.5926, 0.9097], ["O", 0.6434, 0.8129, 0.9602], ["O", 0.9216, 0.5437, 0.7774], ["O", 0.3458, 0.1938, 0.6289], ["Ga", 0.9106, 0.7549, 0.706], ["Ga", 0.1669, 0.6587, 0.9496], ["O", 0.9064, 0.3419, 0.9117], ["O", 0.5853, 0.8154, 0.7453], ["Ga", 0.1992, 0.6204, 0.7124]]}, "definitions": "The barrier for holes is the channel's valence edge less the insulator's, and that for electrons is the insulator's conduction edge less the channel's. By our own rule, the glass's valence edge passes over one filled level for every 20 anions, which in oxides usually puts it 0.2 to 0.7 eV under the highest, and with nitrogen can put it further. Its conduction edge passes over up to as many empty levels that are spread over fewer than ten atoms.", "run_times": ["r²SCAN and HSE06 on the channel's crystal (4 atoms): 11 s on 16 vCPUs (Intel Xeon).", "melt, quench and vibrations of the glass with PET-MAD, 6 runs (125 atoms): 1,411 to 2,891 s each on 4 vCPUs (AMD EPYC, Intel Xeon).", "r²SCAN relaxation of the glass in the DFT code, 6 runs (125 atoms): 175 to 700 s each on 16 vCPUs (Intel Xeon).", "levels of the glass in the DFT code, once with HSE06 and twice with dielectric-dependent PBE0, 6 runs (125 atoms): 685 to 1,066 s each on 16 vCPUs (Intel Xeon).", "melt and quench of the insulator on the channel with PET-MAD, 10 runs (307 atoms): 1,466 to 2,590 s each on 16 vCPUs (AMD EPYC).", "r²SCAN relaxation of the stack in the DFT code, 10 runs (397 atoms): 302 to 937 s each on 16 vCPUs (AMD EPYC, Intel Xeon)."]}